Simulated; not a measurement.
{"formula": "Li4(OH)3Br", "space_group": "P2_1/m", "property": "effective masses", "method": {"name": "r²SCAN without spin–orbit coupling or phonons, as the bare bands' conductivity masses, averaged over each edge's carriers at 300 K", "program": "The DFT code and BoltzTraP2 26.3.1", "known_error": "We have no test on bands as narrow as its holes', whose masses depend strongly on the functional, and whose real carriers often hop as small polarons, while in our tests the electrons' masses of 12 semiconductors were 8% off HSE06's."}, "notes": ["A carrier's mass is the harmonic mean over directions.", "The distance to the next band is the least at one k-point, among the states within 0.1 eV of the edge.", "The remaining notes are on the crystal's structure and ground state.", "The gap in r²SCAN is typically 20 to 30% too narrow, by our tests."], "structure": {"cell": {"a": 5.385, "b": 7.536, "c": 6.489, "beta": 93.14}, "sites": [["Li", "2e", 0.0732, 0.25, 0.4226], ["Li", "2e", 0.4007, 0.25, 0.19], ["Li", "4f", 0.3503, 0.5216, 0.6339], ["O", "2e", 0.7543, 0.25, 0.2669], ["O", "4f", 0.2896, 0.0552, 0.3539], ["H", "2e", 0.8351, 0.25, 0.1378], ["H", "4f", 0.1948, 0.5301, 0.272], ["Br", "2e", 0.1704, 0.25, 0.8339]], "relaxed_in": "r²SCAN", "starting_structure": "a measured one from the Crystallography Open Database"}, "values": {"electron_mass_mₑ": 0.56, "electron_masses_by_direction_mₑ": {"along a": 0.49, "along b": 0.59, "normal to the ab plane": 0.61}, "electron_density_of_states_mass_mₑ": 0.55, "effective_density_of_conduction_states_at_300_K_per_cm3": 1e+19, "conduction_bottom_at": "Γ", "distance_to_the_next_conduction_band_eV": 1.48, "hole_mass_mₑ": 9.2, "hole_masses_by_direction_mₑ": {"at 14° from the normal to the bc plane": 8.6, "along b": 9.5, "at 14° from c": 9.5}, "hole_density_of_states_mass_mₑ": 8.3, "effective_density_of_valence_states_at_300_K_per_cm3": 6e+20, "valence_top_at": "Γ", "distance_to_the_next_valence_band_eV": 0.0}, "ground_state": {"method": "r²SCAN", "program": "dft", "energy_above_hull_meV_per_atom": 0, "magnetic_order": "none"}, "run_times": {"this_property": ["r²SCAN single point with band energies, 5 runs (22 atoms, 36 k-points): from 6 s (bands at 65 k-points) to 11 s (bands at 320 k-points) on 16 vCPUs (AMD EPYC), summing to 45 s.", "BoltzTraP2, band interpolation and Boltzmann transport (22 atoms, 7 bands, 402 irreducible k-points): 4 s on 4 vCPUs (AMD EPYC).", "Together these used 12 vCPU-minutes."]}}